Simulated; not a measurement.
{"formula": "Ba3Pb2ThO9", "space_group": "P-3m1", "property": "relaxed structure and formation energy", "method": {"name": "r²SCAN", "program": "our DFT code", "known_error": "On oxides and halides in our tests, it missed measured formation enthalpies by 0.07 eV per atom and volumes by 1% on average. Its competing phases and elements may have used any of our builds. Put on one zero, their energies agreed within 0.13 meV per atom in nine of ten, but about one magnetic run in fifty ended in another state."}, "notes": ["A learned potential took the relaxation's first steps, and DFT finished it. No distortion of lower symmetry was looked for, except any that an order of spins or orbitals brings, so the crystal may be unstable against one.", "The values with spin–orbit coupling rest on a further run, with no atom moved. All the others leave it out. In our tests on ThN and ThTe, the coupling raised the formation energy by 0.01 eV per atom in our DFT code, but by 0.06 and 0.03 in VASP.", "The hull is built from a list of measured and predicted phases of these elements, in the same method. Most of those were relaxed by a learned potential and then loosely by DFT, which in a few left the potential's cell as it was.", "In our tests the cohesive energies of Th to Cm missed by up to 1 eV per atom.", "Without spin–orbit coupling, which lowers free atoms of Tl, Pb, Bi and Po, the cohesive energy is too high.", "A label such as Ba1 counts that element's sites, in the structure's order.", "The formation energy is relative to bcc Ba, fcc Pb, fcc Th and O₂ molecules.", "Our list of phases has no other structure of this formula, so none was compared.", "Thorium has no stable isotope, so this crystal is radioactive.", "The gap in r²SCAN is typically 20 to 30% too narrow, by our tests."], "structure": {"cell": {"a": 6.166, "c": 7.681}, "sites": [["Ba", "1a", 0, 0, 0], ["Ba", "2d", "1/3", "2/3", 0.3013], ["Pb", "2d", "1/3", "2/3", 0.8339], ["Th", "1b", 0, 0, 0.5], ["O", "3e", 0.5, 0, 0], ["O", "6i", 0.1678, 0.8322, 0.6791]], "relaxed_in": "r²SCAN", "before_relaxation": {"source": "a calculated one from the Alexandria database", "space_group": "P-3m1", "cell": {"a": 6.235, "c": 7.759}, "sites": [["Ba", "1a", 0, 0, 0], ["Ba", "2d", "1/3", "2/3", 0.2995], ["Pb", "2d", "1/3", "2/3", 0.832], ["Th", "1b", 0, 0, 0.5], ["O", "3e", 0.5, 0, 0], ["O", "6i", 0.1668, 0.8332, 0.6774]]}}, "values": {"formation_energy_eV_per_atom": -2.478, "energy_above_hull_meV_per_atom": 36, "cohesive_energy_eV_per_atom": 5.36, "band_gap_eV": 1.26, "gap_is_direct": false, "least_direct_gap_eV": 1.41, "density_g_per_cm3": 7.89, "volume_Å3_per_atom": 16.86, "magnetic_order": "none", "formation_energy_with_spin_orbit_eV_per_atom": -2.447, "band_gap_with_spin_orbit_eV": 1.18, "least_direct_gap_with_spin_orbit_eV": 1.19, "dimensions_of_bonding": 3, "is_polar": false, "nearest_neighbours_Å": {"Pb–O": 2.13, "Th–O": 2.26, "Ba–O": 2.92}, "neighbours": {"Ba1": "12 O (6 at 3.05 and 6 at 3.08 Å) [BaO₁₂ cuboctahedron]", "Ba2": "12 O (3 at 2.92, 6 at 3.09 and 3 at 3.40 Å) [BaO₁₂ cuboctahedron]", "Pb": "6 O (3 at 2.13 and 3 at 2.19 Å) [PbO₆ octahedron]", "Th": "6 O at 2.26 Å [ThO₆ octahedron, angles 87 to 93°]", "O1": "2 Pb at 2.19 Å (180° apart) and 4 Ba (2 at 2.92 and 2 at 3.08 Å)", "O2": "1 Pb at 2.13 Å, 1 Th at 2.26 Å and 4 Ba (1 at 3.05, 2 at 3.09 and 1 at 3.40 Å)"}, "shortest_distances_of_other_pairs_Å": {"Ba–Pb": 3.59, "Ba–Th": 3.84}, "lowest_mixture_of_other_formulas": [{"formula": "Ba3Pb2O7", "space_group": "Cmcm", "share_of_atoms": 0.8, "formation_energy_eV_per_atom": -2.093, "structure_is_by_analogy": true}, {"formula": "ThO2", "space_group": "Fm-3m", "share_of_atoms": 0.2, "formation_energy_eV_per_atom": -4.194, "structure_is_from": "the Materials Project"}], "energy_above_that_mixture_meV_per_atom": 36}, "notes_on_the_results": {"notes": ["Through its 12 O, Ba1 shares faces with 6 Ba, 6 Pb and 2 Th, and corners with 12 Ba. Through its 12 O, Ba2 shares faces with 6 Ba, 5 Pb and 3 Th, and corners with 12 Ba. Through its 6 O, Pb shares faces with 8 Ba, and corners with 3 Pb (Pb–O–Pb 180°) and 3 Th. Through its 6 O, Th shares faces with 8 Ba, and corners with 6 Pb.", "No moments survive from a start with parallel spins.", "The band gap is indirect, from K to Γ. The least direct gap lies at Γ."]}, "run_times": {"relaxation_and_ground_state": ["The learned potential PET-MAD, first guess at the structure, which DFT may not use (15 atoms): 9 s on 4 vCPUs (AMD EPYC).", "Our DFT code, r²SCAN single point, 3 runs (15 atoms): from 13 s (36 k-points) to 22 s (144 k-points) on 4 vCPUs (Intel Xeon), summing to 55 s.", "Our DFT code, r²SCAN relaxation (15 atoms, 36 k-points, 6 steps): 8 s on 4 vCPUs (AMD EPYC).", "Our DFT code, r²SCAN single point with band energies, 2 runs (15 atoms, 36 k-points): 11 s (bands at 7 k-points) and 28 s (bands at 39 k-points) on 4 vCPUs (Intel Xeon).", "Our DFT code, r²SCAN+SOC single point with band energies (15 atoms, 36 k-points, bands at 8 k-points): 13 s on 16 vCPUs (Intel Xeon).", "Together these used 11 vCPU-minutes."]}}